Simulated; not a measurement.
{"formula": "RaAm(CO3)2F", "space_group": "R-3m", "property": "relaxed structure and formation energy", "method": {"name": "r²SCAN", "program": "dft", "known_error": "On compounds of Pa to Cm in our tests, with or without rVV10, it missed over 50 measured formation enthalpies by 0.07 to 0.08 eV per atom and 147 volumes by 2.2% on average."}, "notes": ["DFT took every step of the relaxation. No distortion of lower symmetry was looked for, except any that an order of spins or orbitals brings, so the crystal may be unstable against one.", "The values with spin–orbit coupling rest on a further run, with no atom moved and the spins started along c. All the others leave it out. With Pa to Cm we haven't tested the coupling's effect on the formation energy against measurement, and it can differ much between functionals and between programs.", "The hull is built from a list of measured and predicted phases of these elements, in the same method. Most of those were relaxed by a learned potential and then loosely by DFT, which in a few left the potential's cell as it was.", "In our tests the cohesive energies of Th to Cm missed by up to 1 eV per atom.", "The density takes Am's mass number as 243.", "A label such as Ra1 counts that element's sites, in the structure's order.", "Our list of phases has no other structure of this formula, so none was compared.", "Nearly all the compounds of Am and Ra from which the hull is built are copies of like elements' compounds, so a missing competing phase is likelier than usual.", "A partly filled 5f shell has several states in r²SCAN, and a calculation can end in one that is up to 0.1 eV per atom above the lowest, with another gap and another ranking of the magnetic orders. In our tests against measurement, r²SCAN bound trivalent americium too weakly, by about 0.8 eV for each Am atom, and tetravalent by 0.4. So it can make americium divalent where it really isn't.", "The moments on americium are the spins alone, without the orbital moment. In trivalent americium, the usual kind, the orbital moment cancels the spin, so americium may really have no moment.", "Radium and americium have no stable isotopes, so this crystal is radioactive.", "With spin–orbit coupling a gap in r²SCAN is usually too narrow, so it needn't be nearer the real one than the gap without.", "r²SCAN can choose the wrong magnetic order, or give one to a crystal that really has none."], "caution": "Some of these results are doubtful; see the notes after them.", "values": {"formation_energy_eV_per_atom": -2.537, "energy_above_hull_meV_per_atom": 0, "cohesive_energy_eV_per_atom": 5.89, "band_gap_eV": 0.57, "gap_is_direct": false, "least_direct_gap_eV": 0.69, "density_g_per_cm3": 6.99, "volume_Å3_per_atom": 13.14, "magnetic_order": "ferromagnetic", "kind_of_order_is_decided_in_this_method": false, "net_moment_μB_per_formula_unit": 6.0, "formation_energy_with_spin_orbit_eV_per_atom": -2.548, "band_gap_with_spin_orbit_eV": 0.41, "dimensions_of_bonding": 3, "is_polar": false, "nearest_neighbours_Å": {"C–O": 1.28, "Am–F": 2.34, "Ra–O": 2.91}, "neighbours": {"Ra1": "12 O at 2.99 Å", "Ra2": "6 O at 2.91 Å and 6 F at 3.02 Å [RaO₆F₆ icosahedron]", "Am": "1 F at 2.34 Å and 9 O (3 at 2.47 and 6 at 2.63 Å)", "C1 and C2": "3 O at 1.28 to 1.29 Å", "O1": "1 C at 1.28 Å, 2 Am at 2.63 Å and 1 Ra at 2.91 Å", "O2": "1 C at 1.29 Å, 1 Am at 2.47 Å and 2 Ra at 2.99 Å", "F": "1 Am at 2.34 Å and 3 Ra at 3.02 Å"}, "shortest_distances_of_other_pairs_Å": {"Ra–C": 3.34}, "lowest_mixture_of_other_formulas": [{"formula": "Am(CO3)F", "space_group": "P-62m", "share_of_atoms": 0.545, "formation_energy_eV_per_atom": -2.609, "structure_is_by_analogy": true}, {"formula": "RaCO3", "space_group": "Pnma", "share_of_atoms": 0.455, "formation_energy_eV_per_atom": -2.386, "structure_is_by_analogy": true}], "energy_above_that_mixture_meV_per_atom": -30}, "structure": {"cell": {"a": 5.069, "c": 38.953}, "sites": [["Ra", "3a", 0, 0, 0], ["Ra", "3b", 0, 0, 0.5], ["Am", "6c", 0, 0, 0.2454], ["C", "6c", 0, 0, 0.1057], ["C", "6c", 0, 0, 0.3748], ["O", "18h", 0.1459, 0.8541, 0.1049], ["O", "18h", 0.1463, 0.8537, 0.3739], ["F", "6c", 0, 0, 0.1854]], "relaxed_in": "r²SCAN", "before_relaxation": {"source": "a guess, made by putting other elements into another crystal's structure, with its cell estimated from like compounds, by learned potentials and a fit to DFT's volumes", "space_group": "R-3m", "cell": {"a": 5.05, "c": 38.496}, "sites": [["Ra", "3a", 0, 0, 0], ["Ra", "3b", 0, 0, 0.5], ["Am", "6c", 0, 0, 0.2451], ["C", "6c", 0, 0, 0.1065], ["C", "6c", 0, 0, 0.3747], ["O", "18h", 0.1473, 0.8527, 0.1057], ["O", "18h", 0.1477, 0.8523, 0.3738], ["F", "6c", 0, 0, 0.1859]]}}, "notes_on_the_results": {"notes": ["Through its 12 O, Ra1 shares edges with 6 Ra, 6 Am and 6 C. Through its 6 O and 6 F, Ra2 shares faces with 6 Am, edges with 6 Ra, and corners with 6 C. Through its 9 O and 1 F, Am shares faces with 3 Ra, edges with 3 Ra and 3 C, and corners with 6 Am and 3 C. Through its 3 O, C1 shares edges with 3 Am, and corners with 3 Ra. Through its 3 O, C2 shares edges with 3 Ra, and corners with 3 Am.", "The formation energy is relative to bcc Ra, distorted double hcp Am (antiferromagnetic in r²SCAN, unlike the real metal), graphite, O₂ molecules and F₂ molecules.", "The relaxed crystal is itself among the listed phases, one built by analogy with a form of BaSmC₂O₆F.", "The magnetic order is undecided, since the lowest states are too close to rank with confidence.", "A distortion to a lower symmetry strains the crystal by up to 0.4% and shifts atoms by up to 0.04 Å, which is averaged out in the structure that is given.", "The band gap is indirect, from Γ to a point near k = (0.31, 0.31, 0). Both edges of the gap belong to the majority spin. The least direct gap within one spin lies at the zone-boundary point k = (0, 0.5, 1). r²SCAN puts the filled 5f levels of americium too high and the empty ones too low, so the real gap may be much wider than r²SCAN's, as it was by 1.5 to 2 eV in our tests of three dioxides. Here k is in the reciprocal axes of the conventional cell.", "Spin–orbit coupling changes the gap by at most a third, and on average narrows the direct gaps by under a third of the least one, so the bands are taken not to be inverted by it."]}, "run_times": {"relaxation_and_ground_state": ["r²SCAN single point, 5 runs (22 atoms, spin-polarised): from 61 s (49 k-points, light settings) to 88 s (50 k-points, light settings) on 4 vCPUs (Intel Xeon), summing to 6.1 min.", "r²SCAN single point, 14 runs (spin-polarised): from 18 s (44 atoms, 25 k-points, light settings) to 3.7 min (44 atoms, 72 k-points) on 16 vCPUs, summing to 17 min.", "r²SCAN relaxation, 4 runs (spin-polarised): from 1.7 min (22 atoms, 100 k-points, 9 steps) to 15 min (44 atoms, 36 k-points, 10 steps) on 16 vCPUs (Intel Xeon), summing to 40 min.", "r²SCAN single point with band energies, 3 runs (22 atoms, spin-polarised): from 55 s (42 k-points, bands at 15 k-points) to 2.4 min (144 k-points, bands at 129 k-points) on 16 vCPUs (Intel Xeon), summing to 4.7 min.", "r²SCAN+SOC single point with band energies, 2 runs (22 atoms, 42 k-points): 4.8 min (bands at 15 k-points) and 24 min (with a search for the band edges over many further k-points) on 16 vCPUs (Intel Xeon).", "Together these used 25 vCPU-hours."]}}